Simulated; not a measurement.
{"material": "amorphous SiO₂/largely crystalline HfO₂ with an oxide layer of 75% Sr and 25% Li", "family": "dipole layers between amorphous silica and largely crystalline hafnia", "design": {"dopant": "Sr", "codopant": "Li", "share": 25}, "added_cations_1e14_per_cm2": {"Li": 1.81, "Sr": 5.44}, "method": "Learned potentials made this structure. NEP89 quenched the two films, and PET-MAD relaxed them, and then, with every mass set to 25 u, melted the middle of the stack at 5000 K, held it at 3200 K for 4.5 ps, cooled it to 1400 K in 9 ps and then to 100 K, and relaxed it. r²SCAN at 500 eV (PAW, Γ point, dipole correction) then relaxed it for up to 12 steps, towards 0.12 eV/Å. Atoms tagged 0 stayed where the potentials put them, and those tagged 2 moved as one body. The undoped stacks' and crystalline oxides' values were calculated beforehand in the DFT code, with the same PAW files. A threshold shift is the vacuum step of a blank, which is the same stack with a layer of HfO₂, less this stack's.", "check_against_measurements": "This method missed its check: for six elements, differences between mean shifts were 0.32 V off, where 0.25 was allowed and predicting no change gives 0.44. That supports a large change's direction, and not its size. The other quantities are unchecked. No measured shift was compared for Li. Measured with Sr alone, in other stacks: the most negative of five caps of unknown dose (Kirsch et al., Applied Physics Letters, 2008), whose shifts were 0.25 to 0.6 V in size (Sivasubramani et al., VLSI Symposium 2007).", "limits": "There is no silicon channel, gate metal or fixed charge, and the layer was put at the interface by hand. The potentials have no explicit long-range electrostatics. PET-MAD's energies favour large dipoles more than r²SCAN's do, so it probably exaggerates differences between layers. The slab's free faces can set its gap. The melt's height is fixed by an assumed volume for each oxide, which the added thickness mostly repeats.", "note": "This is one small glass. Its step scatters from glass to glass by 0.6 to 1.2 V, depending on the layer, so only the mean of many is a prediction. A state's shares are as the DFT code divides it among the atoms, and another division would give other shares.", "zero_of_the_shifts": "The blank only adds HfO₂ to HfO₂, which should shift nothing, yet its vacuum step lies 0.26 ± 0.05 V from that of the stack with no layer, for an unknown cause. So the zero of these shifts is unsure by about that much, and those from the blank were mostly more negative than the measured ones.", "threshold_shift_of_all_cells_V": {"mean": -1.219, "standard_error": 0.075, "cells": 128, "mean_from_the_stack_with_no_layer": -0.954}, "r2SCAN": {"vacuum_step_hafnia_less_silica_eV": -0.68, "slab_gap_eV": 4.51, "highest_filled_state_shares": {"O": 0.95, "Si": 0.0, "Hf": 0.05, "Sr": 0.0, "Li": 0.0}, "lowest_empty_state_shares": {"O": 0.48, "Si": 0.03, "Hf": 0.42, "Sr": 0.06, "Li": 0.0}, "threshold_shift_V": -0.422, "largest_force_left_eV_per_angstrom": 0.099, "dopants": {"Li": {"effective_coordination_number": 2.74, "oxygen_bond_angstrom": 1.895, "share_of_its_oxygens_on_Si": 0.67, "share_of_its_oxygens_on_Hf": 0.5}, "Sr": {"effective_coordination_number": 5.71, "oxygen_bond_angstrom": 2.524, "share_of_its_oxygens_on_Si": 0.52, "share_of_its_oxygens_on_Hf": 0.56}}, "Si_O_Si_bridges": 43, "oxygens_on_one_Si": 10, "O_O_bonds": 0}, "structure_from_the_learned_potentials": {"cell_angstrom": [10.5, 10.5, 28.0], "elements": "O Si O Si O O Si Si O Si O Si O O O O Si O O O O Si Si O O O Si O O O O O Si O O O O Si O O O O Si O O Si Si Si O O O Si O O Si O O O O O O Si Si O O O O O Si Si Si Si O O O O O Hf O Hf O Hf O O O O Hf O O O Hf O O O Hf Hf O O O O O Hf O O O Hf O O O O O Hf Hf Hf Hf Hf Hf O O Hf O O O O Hf Hf O Hf O O Hf O Hf O O O O Hf Hf Hf O O O O O O Sr O O O Sr Li Sr Sr Sr Li O Sr O", "tags": "110001111000001110101000011001101010100010010100000011001001111111111100121211121111221212211211111221221222122112122122212212122222111122121211111111111111111", "positions_angstrom": [[0.016, 9.327, 13.757], [7.253, 3.61, 10.7], [5.775, 4.204, 5.438], [0.482, 7.724, 6.081], [7.397, 4.171, 7.448], [2.938, 3.642, 9.811], [5.563, 10.401, 10.728], [9.824, 7.908, 13.562], [10.076, 4.998, 12.697], [7.151, 4.893, 6.001], [1.87, 5.605, 8.317], [2.647, 4.184, 8.327], [4.549, 8.046, 6.339], [10.038, 4.964, 7.313], [6.816, 2.598, 9.51], [7.293, 5.077, 9.99], [6.498, 6.429, 9.672], [0.224, 9.252, 5.537], [7.641, 7.64, 9.587], [6.677, 8.81, 7.452], [5.822, 1.092, 11.693], [1.114, 0.074, 5.99], [10.056, 5.0, 5.682], [2.691, 8.866, 8.242], [0.391, 0.531, 7.358], [3.504, 3.505, 12.39], [5.061, 3.454, 13.104], [0.072, 7.45, 7.657], [1.223, 1.496, 5.208], [10.315, 5.927, 9.924], [9.65, 1.107, 12.318], [8.544, 4.627, 5.177], [2.946, 9.291, 9.787], [0.797, 4.043, 5.201], [5.266, 10.161, 15.327], [3.434, 2.932, 5.493], [6.92, 10.152, 9.796], [5.918, 7.465, 6.97], [4.088, 4.281, 7.592], [10.306, 6.548, 5.199], [1.821, 5.298, 11.522], [8.363, 1.619, 7.543], [0.286, 5.98, 8.337], [0.956, 2.816, 11.293], [2.669, 10.062, 6.043], [10.413, 5.077, 14.361], [9.507, 0.617, 8.165], [7.537, 9.067, 8.798], [5.611, 6.534, 8.263], [2.092, 7.518, 6.029], [8.942, 9.605, 8.27], [4.738, 3.371, 6.395], [8.803, 3.258, 11.026], [9.856, 1.19, 9.69], [7.131, 2.637, 7.932], [1.788, 3.089, 7.455], [1.376, 4.537, 14.784], [5.706, 2.26, 7.166], [6.842, 6.506, 6.033], [10.162, 6.702, 14.604], [4.234, 10.324, 9.797], [9.958, 2.117, 11.117], [4.618, 7.68, 11.674], [5.594, 6.571, 11.005], [5.178, 4.756, 14.082], [3.448, 7.947, 10.58], [5.496, 9.082, 11.762], [1.691, 9.813, 10.611], [2.309, 3.75, 11.286], [0.298, 5.87, 11.51], [1.808, 2.898, 5.817], [3.081, 8.616, 6.677], [9.025, 2.739, 18.888], [1.99, 9.026, 22.819], [7.121, 8.268, 17.417], [5.49, 9.024, 22.815], [5.508, 5.806, 19.065], [0.252, 6.796, 18.657], [3.212, 2.773, 16.249], [3.74, 2.626, 22.381], [8.242, 8.06, 13.344], [3.729, 1.684, 18.781], [7.446, 0.239, 17.118], [2.326, 1.314, 13.902], [3.743, 4.096, 20.99], [7.242, 4.095, 20.999], [7.247, 1.693, 18.57], [1.998, 6.583, 22.763], [3.418, 5.478, 16.966], [0.239, 4.099, 21.002], [7.239, 2.622, 22.385], [0.12, 7.397, 12.096], [7.49, 5.597, 16.886], [8.989, 6.582, 22.77], [1.848, 4.184, 17.129], [0.237, 1.65, 18.647], [0.123, 0.233, 17.165], [1.928, 5.393, 19.12], [2.035, 2.794, 18.693], [1.993, 3.775, 22.811], [7.244, 1.37, 20.799], [3.626, 6.614, 18.614], [3.748, 6.624, 20.805], [0.232, 1.373, 20.804], [0.112, 8.279, 17.164], [5.492, 5.213, 21.287], [0.237, 9.344, 21.005], [7.243, 6.622, 20.808], [7.457, 2.872, 16.924], [3.738, 9.344, 20.998], [8.988, 3.773, 22.819], [8.991, 4.118, 17.245], [3.676, 1.013, 15.293], [3.741, 7.875, 22.392], [1.842, 9.48, 17.425], [0.24, 7.878, 22.398], [8.99, 5.214, 21.295], [0.218, 5.448, 17.157], [5.491, 1.33, 22.751], [7.24, 7.874, 22.395], [3.739, 1.369, 20.799], [4.282, 8.193, 17.601], [7.242, 9.342, 21.001], [5.491, 6.58, 22.764], [5.569, 9.651, 17.259], [0.238, 2.626, 22.389], [9.17, 4.309, 15.048], [5.491, 10.458, 21.282], [0.242, 6.625, 20.813], [8.988, 9.026, 22.823], [1.988, 10.462, 21.288], [5.487, 3.772, 22.812], [7.354, 6.623, 18.621], [9.021, 0.21, 19.2], [3.739, 0.362, 17.314], [8.998, 7.904, 19.077], [1.988, 1.334, 22.756], [8.988, 10.462, 21.289], [8.948, 9.381, 17.724], [1.993, 5.215, 21.289], [1.906, 0.228, 19.133], [8.986, 1.331, 22.762], [8.959, 5.374, 19.08], [5.4, 2.699, 18.608], [5.117, 2.169, 14.108], [0.182, 2.853, 16.907], [2.354, 9.331, 13.125], [1.993, 7.911, 18.756], [5.583, 0.151, 19.107], [3.999, 7.388, 13.097], [5.408, 4.075, 16.57], [2.475, 3.188, 14.133], [6.794, 0.112, 13.587], [7.356, 5.991, 14.383], [9.903, 9.52, 11.023], [3.673, 5.914, 14.106], [6.289, 3.668, 12.007], [0.14, 1.14, 14.778], [2.358, 9.806, 15.539]]}, "structure_after_r2SCAN": {"cell_angstrom": [10.5, 10.5, 28.0], "elements": "O Si O Si O O Si Si O Si O Si O O O O Si O O O O Si Si O O O Si O O O O O Si O O O O Si O O O O Si O O Si Si Si O O O Si O O Si O O O O O O Si Si O O O O O Si Si Si Si O O O O O Hf O Hf O Hf O O O O Hf O O O Hf O O O Hf Hf O O O O O Hf O O O Hf O O O O O Hf Hf Hf Hf Hf Hf O O Hf O O O O Hf Hf O Hf O O Hf O Hf O O O O Hf Hf Hf O O O O O O Sr O O O Sr Li Sr Sr Sr Li O Sr O", "tags": "110001111000001110101000011001101010100010010100000011001001111111111100121211121111221212211211111221221222122112122122212212122222111122121211111111111111111", "positions_angstrom": [[-0.124, 9.218, 13.672], [7.27, 3.614, 10.667], [5.775, 4.204, 5.438], [0.482, 7.724, 6.081], [7.397, 4.171, 7.448], [2.95, 3.523, 9.744], [5.598, 10.329, 10.831], [9.883, 7.728, 13.397], [10.096, 4.967, 12.477], [7.151, 4.893, 6.001], [1.87, 5.605, 8.317], [2.647, 4.184, 8.327], [4.549, 8.046, 6.339], [10.038, 4.964, 7.313], [6.79, 2.605, 9.502], [7.309, 5.09, 9.994], [6.48, 6.425, 9.674], [0.224, 9.252, 5.537], [7.617, 7.638, 9.587], [6.677, 8.81, 7.452], [5.936, 0.999, 11.805], [1.114, 0.074, 5.99], [10.056, 5.0, 5.682], [2.691, 8.866, 8.242], [0.391, 0.531, 7.358], [3.516, 3.436, 12.256], [5.006, 3.522, 13.001], [0.072, 7.45, 7.657], [1.223, 1.496, 5.208], [10.284, 5.932, 9.88], [9.574, 1.108, 12.274], [8.544, 4.627, 5.177], [2.907, 9.327, 9.788], [0.797, 4.043, 5.201], [5.268, 10.1, 14.896], [3.434, 2.932, 5.493], [6.912, 10.147, 9.794], [5.918, 7.465, 6.97], [4.088, 4.281, 7.592], [10.306, 6.548, 5.199], [1.884, 5.239, 11.356], [8.363, 1.619, 7.543], [0.286, 5.98, 8.337], [0.95, 2.759, 11.259], [2.669, 10.062, 6.043], [10.379, 4.904, 14.129], [9.507, 0.617, 8.165], [7.537, 9.067, 8.798], [5.611, 6.534, 8.263], [2.092, 7.518, 6.029], [8.942, 9.605, 8.27], [4.738, 3.371, 6.395], [8.813, 3.247, 10.96], [9.848, 1.173, 9.676], [7.131, 2.637, 7.932], [1.788, 3.089, 7.455], [1.291, 4.226, 14.523], [5.706, 2.26, 7.166], [6.842, 6.506, 6.033], [10.235, 6.528, 14.44], [4.215, 10.334, 9.928], [9.946, 2.094, 11.072], [4.574, 7.619, 11.661], [5.486, 6.475, 10.946], [5.099, 4.833, 13.927], [3.352, 7.983, 10.634], [5.532, 8.937, 11.694], [1.566, 9.821, 10.49], [2.305, 3.677, 11.194], [0.398, 5.862, 11.397], [1.808, 2.898, 5.817], [3.081, 8.616, 6.677], [8.871, 2.493, 18.427], [1.905, 8.765, 22.316], [7.115, 7.983, 16.849], [5.406, 8.763, 22.312], [5.425, 5.502, 18.561], [0.17, 6.579, 18.187], [3.15, 2.428, 16.196], [3.656, 2.365, 21.878], [8.379, 7.706, 12.89], [3.537, 1.498, 18.251], [7.443, -0.026, 16.512], [2.37, 1.19, 13.576], [3.658, 3.835, 20.487], [7.158, 3.834, 20.496], [7.157, 1.366, 18.078], [1.914, 6.322, 22.26], [3.28, 5.276, 16.435], [0.155, 3.838, 20.5], [7.155, 2.361, 21.883], [0.385, 7.374, 12.021], [7.385, 5.312, 16.459], [8.905, 6.321, 22.268], [1.722, 3.969, 16.798], [0.1, 1.412, 18.212], [0.054, -0.003, 16.724], [1.858, 5.166, 18.618], [1.835, 2.595, 18.398], [1.909, 3.514, 22.308], [7.16, 1.109, 20.296], [3.575, 6.377, 18.114], [3.664, 6.363, 20.302], [0.148, 1.112, 20.302], [0.065, 8.033, 16.708], [5.408, 4.952, 20.784], [0.153, 9.083, 20.502], [7.159, 6.361, 20.305], [7.377, 2.546, 16.359], [3.654, 9.083, 20.495], [8.904, 3.512, 22.316], [8.86, 3.86, 16.813], [3.644, 0.801, 14.99], [3.657, 7.614, 21.889], [1.75, 9.264, 16.994], [0.155, 7.617, 21.896], [8.906, 4.953, 20.792], [0.084, 5.201, 16.732], [5.407, 1.069, 22.248], [7.156, 7.613, 21.892], [3.655, 1.108, 20.296], [4.359, 7.82, 17.034], [7.158, 9.081, 20.498], [5.407, 6.319, 22.262], [5.556, 9.366, 16.76], [0.154, 2.365, 21.886], [9.077, 4.114, 14.663], [5.407, 10.197, 20.779], [0.158, 6.364, 20.31], [8.904, 8.764, 22.32], [1.904, 10.2, 20.785], [5.403, 3.511, 22.309], [7.272, 6.394, 18.145], [8.904, -0.046, 18.691], [3.708, -0.012, 16.97], [8.918, 7.668, 18.586], [1.904, 1.073, 22.253], [8.904, 10.201, 20.786], [8.891, 9.121, 17.203], [1.909, 4.954, 20.786], [1.814, 0.02, 18.65], [8.902, 1.07, 22.259], [8.858, 5.14, 18.61], [5.328, 2.348, 18.173], [5.021, 2.295, 14.078], [0.09, 2.627, 16.505], [2.241, 9.136, 12.84], [1.97, 7.677, 18.262], [5.695, -0.225, 18.59], [3.955, 7.316, 13.08], [5.339, 3.877, 16.276], [2.502, 3.033, 13.86], [7.028, 0.909, 13.919], [7.304, 5.884, 13.985], [9.716, 9.462, 11.057], [3.734, 6.063, 14.437], [6.336, 3.648, 12.007], [0.192, 1.057, 14.49], [2.318, 9.641, 15.153]]}, "run_times": ["melt and quench of 2 cells with the learned potential PET-MAD, 64 runs (159 atoms): 2,457 to 6,247 s each on 4 vCPUs (AMD EPYC, Intel Xeon).", "r²SCAN relaxation, 128 runs (159 atoms): 148 to 805 s each on 16 vCPUs (AMD EPYC, Intel Xeon).", "HSE06 single point, 4 runs (159 atoms): 485 to 818 s each on 16 vCPUs (AMD EPYC, Intel Xeon)."]}